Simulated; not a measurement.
{"material": "amorphous Al₀.₉Si₀.₁O₀.₃₄N₀.₈ on GaN", "family": "amorphous insulators on GaN and silicon carbide", "design": {"channel": "GaN", "host": "Al", "guest": "Si", "share": 0.1, "nitrogen": 0.7}, "what": "band alignment of amorphous Al₀.₉Si₀.₁O₀.₃₄N₀.₈ on GaN(0001)", "method": "The line-up is the mean of 8 stacks in r²SCAN, and the insulator's edges are the median of 6 vibrating cells in dielectric-dependent PBE0. All were quenched with the learned potential PET-MAD. The channel's edges are HSE06's, with spin–orbit coupling. The code is our DFT code, but for the channel's lattice and spin–orbit shift and the permittivity, which are VASP's. The interfaces are abrupt, with no interlayer. A stack has a gap if r²SCAN gives it over 0.3 eV at its one k-point. The others are averaged in, and the barriers are unsound if they are the majority. VASP is version 6.6.1, in our patched build r9 for the channel, and our patched build r10 for the permittivity. Stacks and cells of the glass are tested by their structures, with limits of our own, and those that fail are left out of the means. A stack fails if no chain of bonds leads through its insulator, if it holds a molecule of N₂, or if it partly crystallised. A cell of the glass fails for either of the last two reasons, and also counts as partly crystallised if neighbouring cations' bond-order vectors q₆ overlap by over 0.5 on average. One with a bond between two anions is also run in r²SCAN on 2×2×2 k-points, and fails unless it has a gap of at least 0.5 eV there. Any that fail several tests are counted under only one. The method's own check against measurements was made without these tests. PET-MAD gives forces in two ways, as the gradient of its energy and by a quicker direct prediction, which needn't agree with it. The glass alone was quenched with the gradient. The stacks, and the glasses in the method's own check against measurements, were quenched with the direct forces. On average, the middles of the stacks' films are 94% as dense as the glass. In 1 of the 8 stacks that count, the film has a bond between two anions. The optical permittivity is from r²SCAN in VASP.", "check_against_measurements": {"summary": "Barriers for holes were compared with 18 photoemission values from three groups, mostly of simple oxides on GaN. A change of insulator within one group's values was 0.63 eV off, against 1.03 eV for predicting no change, but among the metal oxides alone it was hardly better than predicting no change. Barriers for electrons failed the same check (1.6 eV off, no better than no change), and oxynitrides, the interface's own dipole and the other properties are unchecked.", "properties": {"barrier for holes": {"bar": "missed, with an error in a change of 0.63 eV, where 0.5 was allowed and predicting no change gives 1.03", "least_change_taken_as_resolved": "0.65 eV"}}, "failed": {"barrier for electrons": "an error in a change of 1.63 eV, against a bar of 0.50 and 1.60 for predicting no change"}}, "known_limit": "Against 12 measured cases on GaN and SiC, ten of this method's conduction edges were within about 0.8 eV, as often high as low. MgO's was about 3 eV too low, and that of an oxide of Al and Ti 1.5 eV too high. So a change in the barrier for electrons between insulators was no better than predicting none.", "caveats": ["By our own rule, a cell is partly crystallised if its cations' strongest Bragg peak is over half a perfect crystal's. Glassy ones have 0.15 to 0.4 of it, and some lie between.", "The hybrid's gaps of these glasses can miss those of real films by about 2 eV either way. Silica's is 9.9 eV against a measured 8.9 (Afanas'ev and Stesmans, 2000), and MgO's barriers on GaN are 2.3 eV for holes and 0.1 for electrons, against a measured 1.2 and 2.8 (Supardan and colleagues, 2019)."], "percent_of_stacks_with_a_gap": 75.0, "channel_gap_ev": 3.154, "values": {"electron_barrier_ev": 1.811, "hole_barrier_ev": -0.407, "insulator_gap_ev": 4.558, "density_g_cm3": 3.029, "optical_permittivity": 3.845}, "standard_errors_of_sampling": {"electron_barrier_ev": 0.177, "hole_barrier_ev": 0.177, "insulator_gap_ev": 0.091, "density_g_cm3": 0.026, "optical_permittivity": 0.025}, "tests_of_the_structures": {"stacks": {"calculated": 10, "passed": 8, "partly_crystallised": 2}, "cells_of_the_glass": {"calculated": 6, "passed": 6}}, "definitions": "The barrier for holes is the channel's valence edge less the insulator's, and that for electrons is the insulator's conduction edge less the channel's. By our own rule, the glass's valence edge passes over one filled level for every 20 anions, which in oxides usually puts it 0.2 to 0.7 eV under the highest, and with nitrogen can put it further. Its conduction edge passes over up to as many empty levels that are spread over fewer than ten atoms.", "run_times": ["r²SCAN and HSE06 on the channel's crystal in our DFT code (4 atoms): 11 s on 16 vCPUs (Intel Xeon).", "melt and quench of the insulator on the channel with PET-MAD, 10 runs (325 atoms): 1,555 to 1,961 s each on 16 vCPUs (AMD EPYC).", "r²SCAN relaxation of the stack in our DFT code, 10 runs (415 atoms): 449 to 1,311 s each on 16 vCPUs (Intel Xeon).", "melt, quench and vibrations of the glass with PET-MAD, on its energy's gradient, 6 runs (131 atoms): 4,932 to 5,283 s each on 4 vCPUs (AMD EPYC).", "r²SCAN relaxation of the glass in our DFT code, 6 runs (131 atoms): 84 to 414 s each on 16 vCPUs (AMD EPYC, Intel Xeon).", "levels of the glass in our DFT code, once with HSE06 and twice with dielectric-dependent PBE0, 6 runs (131 atoms): 136 to 345 s each on 16 vCPUs (AMD EPYC, Intel Xeon)."]}